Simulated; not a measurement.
{"formula": "Ni2TaAl", "space_group": "Fm-3m", "property": "electron–phonon coupling and superconductivity", "method": {"name": "Harmonic phonons and their coupling to the electrons by linear response in r²SCAN, without spin–orbit coupling, and then the isotropic Eliashberg equations, with an assumed μ* of 0.13, the conventional value (arXiv:cond-mat/9604124), which we take at the phonons' root mean square energy", "program": "dft", "known_error": "In our tests on 39 superconductors it gave 0.3 to 5.5 times the measured transition temperature, and typically 1.3 times, on 20 its λ was typically 1.5 times the value inferred from experiment, and a few metals that hardly superconduct, or don't, got transitions of up to 12 K."}, "notes": ["The mesh of phonons stands for a supercell 13 Å wide. The electrons' smearing of 0.4 eV, with which the phonons were calculated, can hide a weak charge-density wave. For the sums over the Fermi surface, the phonons and their coupling were interpolated onto a much denser mesh.", "Spin–orbit coupling is left out, which may matter with Ta.", "In our test, V and two compounds of Ni got three to five times their measured transitions, and other crystals that are rich in V, Cr or Ni may too.", "Our own script gets the gap at 0 K, which is Δ and not 2Δ, from the isotropic transition by Mitrović's fit, the coherence length from that gap, and the penetration depth from λ and the plasma energy, as means over directions for a crystal without defects.", "The remaining notes are on the crystal's structure and ground state.", "A real form can lie above another if it is made at high pressure or temperature. DFT can also misrank two forms, as r²SCAN puts rutile above anatase, and hcp Co above bcc."], "structure": {"cell": {"a": 5.935}, "sites": [["Ni", "8c", 0.25, 0.25, 0.25], ["Ta", "4a", 0, 0, 0], ["Al", "4b", 0.5, 0.5, 0.5]], "relaxed_in": "r²SCAN", "starting_structure": "a calculated one from the Materials Project"}, "values": {"electron_phonon_coupling_lambda": 0.86, "lambda_by_the_element_that_moves": {"Ni": 0.56, "Ta": 0.27, "Al": 0.03}, "three_lowest_branches_share_of_lambda_percent": 77, "most_strongly_coupled_share_of_the_zone_that_gives_half_of_lambda_percent": 35, "superconducting_temperature_K": 4.1, "superconducting_temperature_at_other_mu_star_K": {"0.10": 5.2, "0.16": 3.2}, "superconducting_temperature_anisotropic_K": 4.3, "superconducting_temperature_by_mcmillans_formula_K": 4.5, "superconducting_temperature_by_allen_and_dynes_formula_K": 4.7, "superconducting_gap_meV": 0.66, "gap_spread_percent": 36, "london_penetration_depth_nm": 64, "coherence_length_nm": 71, "sommerfeld_coefficient_with_phonon_enhancement_mJ_per_K2_per_mol_of_formula_units": 8.7, "states_of_both_spins_at_fermi_level_per_eV_per_atom": 0.5, "plasma_energy_eV": 4.2, "root_mean_square_fermi_speed_1e6_m_per_s": 0.42, "coupling_weighted_logarithmic_mean_phonon_energy_meV": 8.6, "coupling_weighted_root_mean_square_phonon_energy_meV": 12, "lambda_times_mean_square_phonon_energy_meV2": 120, "phonon_energy_below_which_half_of_lambda_lies_meV": 8.0, "highest_phonon_energy_meV": 40}, "measured": ["Measured: Sommerfeld coefficient 2.502 mJ/(K²·mol of atoms) (Heusler)."], "ground_state": {"method": "r²SCAN", "program": "dft", "energy_above_hull_meV_per_atom": 13, "magnetic_order": "none"}, "notes_on_the_results": {"notes": ["The anisotropic transition temperature is from equations that let the gap vary over the Fermi surface, and follow the density of states away from the Fermi level. At a quarter of that temperature, the middle 90% of the states at the Fermi level have gaps of 0.50 to 0.75 meV, a spread of 36% of their mean.", "With an eighth of the points on the mesh for the Fermi surface, λ comes out within 1%, and the transition within 0.1 K. The full mesh's density of states is within 3% of the converged one. The phonons' own mesh wasn't refined. The phonons were calculated directly at none of the wavevectors that would double the primitive cell, so an instability there could be missed.", "The remaining notes are on the crystal's structure and ground state.", "The crystal lies 13 meV per atom above another structure of this formula, one from Alexandria in space group P6_3/mmc."]}, "run_times": {"this_property": ["r²SCAN single point (4 atoms, 6×6×6 k-mesh): 5 s on 4 vCPUs (AMD EPYC).", "r²SCAN relaxation, 2 runs (4 atoms, 4 steps): 5 s (9×9×9 k-mesh) and 9 s (16×16×16 k-mesh) on 4 vCPUs (Intel Xeon 6975P-C).", "r²SCAN DFPT electron–phonon coupling with its ground state, Boltzmann resistivity and Eliashberg equations (4 atoms, 9×9×9 k-mesh, 3×3×3 q-mesh, 24×24×24 fine k- and q-mesh): 13 min on 16 vCPUs (AMD EPYC).", "Together these used 3.4 vCPU-hours."]}}